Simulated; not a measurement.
{"formula": "Bi7Ta3O18", "space_group": "C2/m", "property": "effective masses", "method": {"name": "r²SCAN without spin–orbit coupling or phonons, as the bare bands' conductivity masses, averaged over each edge's carriers at 300 K", "program": "The DFT code and BoltzTraP2 26.3.1"}, "notes": ["A carrier's mass is the harmonic mean over directions.", "The distance to the next band is the least at one k-point, among the states within 0.1 eV of the edge.", "Spin–orbit coupling on its heavy atoms can change the masses markedly.", "Coordinates of k are in the reciprocal axes of the conventional cell.", "The remaining notes are on the crystal's structure and ground state.", "With spin–orbit coupling a gap in r²SCAN is usually too narrow, so it needn't be nearer the real one than the gap without."], "caution": "Some of these results are doubtful; see the notes after them.", "values": {"electron_mass_mₑ": 2.4, "electron_masses_by_direction_mₑ": {"along b": 1.0, "at 5° from the normal to the ab plane": 6.5, "at 5° from a": 9.0}, "electron_density_of_states_mass_mₑ": 3.7, "effective_density_of_conduction_states_at_300_K_per_cm3": 1.8e+20, "conduction_bottom_at": "near k = (1, 0.1, −0.5)", "distance_to_the_next_conduction_band_eV": 0.05, "hole_mass_mₑ": 3.8, "hole_masses_by_direction_mₑ": {"along c": 1.7, "along b": 6.7, "normal to the bc plane": 17}, "hole_density_of_states_mass_mₑ": 3.5, "effective_density_of_valence_states_at_300_K_per_cm3": 1.6e+20, "valence_top_at": "Γ", "distance_to_the_next_valence_band_eV": 0.08}, "structure": {"cell": {"a": 32.29, "b": 7.612, "c": 6.66, "beta": 93.68}, "sites": [["Bi", "4i", 0.0514, 0, 0.1481], ["Bi", "4i", 0.1467, 0, 0.8189], ["Bi", "4i", 0.2482, 0, 0.5236], ["Bi", "4i", 0.3387, 0, 0.1873], ["Bi", "4i", 0.4441, 0, 0.9041], ["Bi", "8j", 0.1454, 0.2476, 0.3386], ["Ta", "4e", 0.25, 0.25, 0], ["Ta", "8j", 0.0563, 0.2498, 0.6154], ["O", "4h", 0, 0.2228, 0.5], ["O", "4i", 0.0686, 0, 0.5549], ["O", "4i", 0.1159, 0, 0.1639], ["O", "4i", 0.1689, 0, 0.5078], ["O", "4i", 0.2652, 0, 0.9594], ["O", "4i", 0.3169, 0, 0.5115], ["O", "4i", 0.3811, 0, 0.9289], ["O", "4i", 0.4516, 0, 0.3316], ["O", "8j", 0.0515, 0.1981, 0.8923], ["O", "8j", 0.0719, 0.2887, 0.3142], ["O", "8j", 0.1191, 0.2904, 0.642], ["O", "8j", 0.1902, 0.2038, 0.921], ["O", "8j", 0.2396, 0.2012, 0.2851]], "relaxed_in": "r²SCAN", "starting_structure": "a calculated one from the Materials Project"}, "ground_state": {"method": "r²SCAN", "program": "dft", "energy_above_hull_meV_per_atom": 4, "magnetic_order": "none"}, "notes_on_the_results": {"notes": ["The remaining notes are on the crystal's structure and ground state.", "The ground state's band edges weren't searched for again with spin–orbit coupling, so its gap with that may be too wide.", "Without spin–orbit coupling, a wide gap in r²SCAN of an oxide of Bi is typically within about 10% of the measured edge of absorption."], "on_the_method": {"known_error": "We have no test on bands as narrow as its holes', whose masses depend strongly on the functional, and whose real carriers often hop as small polarons."}}, "run_times": {"this_property": ["r²SCAN single point with band energies, 5 runs (56 atoms, 12 k-points): from 26 s (bands at 21 k-points) to 3.7 min (bands at 320 k-points) on 16 vCPUs (AMD EPYC), summing to 10 min.", "BoltzTraP2, band interpolation and Boltzmann transport (56 atoms, 10 bands, 386 irreducible k-points): 3 s on 4 vCPUs (Intel Xeon).", "Together these used 2.8 vCPU-hours."]}}